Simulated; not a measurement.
{"film": "amorphous In–Ga–Zn oxide (In:Ga:Zn = 2:1:2)", "defect": "one H in an oxygen vacancy", "method": "Plane-wave PAW DFT in VASP 6.6.1, with the potentials In_d, Ga_d_GW, Zn, O and H, at 450 eV, in a periodic amorphous cell of about 72 metal atoms, made self-consistent at the one k-point (¼, ¼, ¼). Each run begins with a rough one in PBEsol, which in a charged cell gives a BRMIX warning, as it starts from neutral atoms. Every run is a single point at a structure that r²SCAN relaxed in our DFT code, in a cell that a learned potential had quenched. A defect's structure is a minimum from a search about one site. It needn't be the lowest there, nor its charge the stable one. The cell has one defect for about 100 O, and a uniform background cancels any charge. Its O are matched to the perfect film's by the least movement, which also names any vacant site, and a distance from the defect is from the nearest of that site and its H. r²SCAN and LAK are meta-GGAs, and HSE06 is a screened hybrid. A shift is a core electron's binding energy, as XPS sees it, less its element's mean in the perfect cell. An initial-state shift has no hole, and is that of the depth of r²SCAN's 1s level, for the metals too. A shift with the hole comes from the cost in total energy of taking an electron from one atom's O 1s, In 3d, Ga 2p or Zn 2p shell and out of the cell, while the valence electrons relax, without spin, and the atoms and the other core electrons are held. That cost less the 1s level's depth is set against its mean over eight O, or two atoms of that metal, drawn at random from the perfect cell, and the difference is added to the initial-state shift. A defect's cell is aligned with the perfect one on the levels of the half of the atoms that lie furthest from the defect. The atoms described are any hydroxyl's O, the nearest metal to any H on metal and, where electrons are trapped, the nearby metal or pair of metals whose spheres gain most s electrons in r²SCAN. Beside an H, those must also match the metals that hold the electrons in our DFT code. If that leaves no O or no metal, the most changed one is added, which is that within 4 Å whose 1s level the defect moves most, up or down. In, Ga and Zn count as bonded to O within 2.65, 2.35 and 2.5 Å, and to H within 2.45, 2.2 and 2.25, and H to O within 1.3.", "film's_making": "The film is modelled by 7 cubic, periodic and stoichiometric cells of 161 atoms, with no surface and no hydrogen of their own. A learned potential cooled each from a melt, at 10 K/ps from 1,900 to 700 K, at no pressure. 1 more of this film's cells was dropped for beginning to crystallise. r²SCAN relaxed the cells to zero pressure, though a cube keeps a shear stress of about 1 GPa, and aged them: it put a vacancy (neutral, and +2) or a proton at each O, or a hydride beside each metal atom, relaxed, undid that and relaxed again, and kept any form that was over 0.04 eV lower with no O–O or metal–metal bond. A wider search can still find lower ones. A sputtered or ALD film isn't made so, and its structure may differ.", "known_errors": "An initial-state shift can have the wrong sign beside a defect: in our first 450 or so defects, r²SCAN's hole added 0.4 to 1.0 eV at a hydroxyl, and took 0.3 to 1.0 eV from a metal with trapped electrons, 0.2 ± 0.1 from a hydride's metal and 0.1 ± 0.2 from an O beside a vacancy. Beside a charged defect that was alone, with no free carriers, the shifts would be roughly 0.2 eV higher for each positive charge and lower for each negative one, which can be 100% of them, and that isn't added. The few drawn atoms leave the zero of the shifts with a hole unsure by about 0.04 eV, or 8% of a shift of 0.5 eV. In five defects' cells, a cutoff of 600 eV or four k-points moved r²SCAN's shifts by at most 0.01 eV, or 2% of their mean size. Between gases, such shifts were within about 5% of those of PySCF with all electrons, though each metal had only two or three gases. No larger cell was tried, and no second code has repeated a film.", "lab_check": "Against hydroxyls' measured O 1s shifts in eight crystalline hydroxides and oxyhydroxides, r²SCAN's were 14% (0.16 eV) off on average, mostly too small, which passes our bar of 25%. LAK's and HSE06's were 12% off. In amorphous InGaZnO₄, ZnGa₂O₄ and ZnAl₂O₄, seven separations of O 1s from a metal's line, less the same in that metal's own oxide, were 92% (0.23 eV) off in r²SCAN, which misses that bar, though the sources themselves scatter by 0.1 to 0.3 eV. The shifts of metal–metal bonds in GaSe and InSe had the right sign and were 33% too small, but are too few for a test. No shift at a vacancy or a hydride was checked.", "series": "XPS shifts: single H atoms in oxygen vacancies in amorphous In–Ga–Zn oxide (In:Ga:Zn = 2:1:2)", "cell": {"name": "cell 3, site 115", "atoms_with_no_defect": "In28 Ga14 Zn28 O91", "side_Å": 12.62, "film's_density_g/cm³": 6.03}, "charge": "−1", "hydrogen_is": "H on metal", "metals_about_the_vacant_site_in_the_perfect_film": "In3Ga", "atoms_within_4_Å_of_the_defect_or_described_below,_by_their_numbers_in_this_cell,_xyz_in_Å": "the vacant site: 1.39 -0.13 -1.13; H 160: 0.00 0.00 0.00; Ga 38: 2.24 -0.48 -2.40; In 12: -0.66 0.69 -1.40; In 18: -0.95 -0.78 1.72; O 112: 1.06 0.09 2.00; In 17: 1.07 -2.46 -0.94; O 138: -0.37 -2.32 0.51; In 2: 2.88 -0.30 0.85; O 126: -1.80 1.15 1.50; O 118: -0.02 2.60 -0.35; O 78: 2.92 1.73 0.13; O 116: -0.60 -1.53 -2.46; In 27: 0.31 2.14 1.74; O 137: 3.94 0.30 -2.40; O 119: 2.89 -2.29 0.23; O 159: -2.69 0.12 -1.51; O 101: 2.50 -2.56 -2.74; O 142: 1.77 -0.34 -4.25; O 149: -0.63 1.21 -3.39; Ga 28: 4.33 1.48 -1.05; In 16: -0.33 -0.65 -4.39; O 147: 5.09 0.05 -0.01; O 111: 1.94 3.27 -2.89; Zn 45: 1.38 3.76 -1.14; Zn 56: -1.95 -3.35 0.46; O 98: -2.80 -2.04 1.84", "about_this_form": ["A wider search in r²SCAN has since found a lower form at this site and charge.", "In r²SCAN this form's highest filled level lies over the conduction edge or within 0.3 eV of it, so in a larger cell the band may take its electrons.", "Its H is bonded as at charge +1, and metals nearby trap the two further electrons. Except in Ga-rich films with no In, such forms nearly always lie over their site's form at +1 in HSE06, even with the Fermi level at the conduction edge.", "The film doesn't go back once this defect is undone, so its changes include a lasting rearrangement."], "atoms": [{"line": "O 1s of atom 111", "is": "the most changed O within 4 Å", "neighbours_(and_how_many_O_each_metal_has)": "Zn at 1.90 Å (4 O), In at 2.13 Å (6 O), In at 2.15 Å (5 O)", "from_the_defect_Å": 3.86, "in_the_perfect_film": "Ga at 1.95 Å (5 O), Zn at 1.99 Å (4 O), In at 2.24 Å (6 O), In at 2.26 Å (5 O)", "moved_from_there_Å": 0.55, "initial-state_shift_in_r²SCAN_eV": -0.55, "of_which_the_change_from_the_perfect_film_eV": -0.92, "shift_with_the_hole_eV": {"r²SCAN": -0.72, "LAK": -0.69, "HSE06": -0.74}}, {"line": "In 3d of atom 12", "is": "the nearest metal to an H on metal", "neighbours": "O at 2.06, 2.11, 2.27 and 2.46 Å; H at 1.70 Å; nearest metal Ga at 3.28 Å", "from_the_defect_Å": 1.7, "in_the_perfect_film": "O at 2.07, 2.15, 2.23, 2.25, 2.35 and 2.49 Å; nearest metal Ga at 3.12 Å", "moved_from_there_Å": 0.46, "initial-state_shift_in_r²SCAN_eV": 0.0, "of_which_the_change_from_the_perfect_film_eV": -0.35, "shift_with_the_hole_eV": {"r²SCAN": -0.26, "LAK": -0.3, "HSE06": -0.28}}, {"line": "Ga 2p of atom 38", "is": "a metal with a share of the trapped electrons", "neighbours": "O at 1.87, 1.92 and 2.12 Å; nearest metal In at 2.72 Å", "from_the_defect_Å": 1.56, "in_the_perfect_film": "O at 1.88, 1.89, 1.90, 1.95 and 2.11 Å; nearest metal Zn at 3.05 Å", "moved_from_there_Å": 1.35, "s_electrons_gained_in_r²SCAN": 0.23, "initial-state_shift_in_r²SCAN_eV": 0.29, "of_which_the_change_from_the_perfect_film_eV": 0.17, "shift_with_the_hole_eV": {"r²SCAN": -0.39, "LAK": -0.39, "HSE06": -0.41}}], "other_atoms_within_4_Å": {"columns": "the atom (and its neighbours), its distance from the defect in Å, its initial-state shift in r²SCAN, and the change in that from the perfect film, in eV", "rows": ["In 18 (5 O and 1 H, was 5 O) 2.11 -0.28 -0.28", "O 112 (In3Zn) 2.26 -0.14 -0.25", "In 17 (5 O, was 6 O) 2.37 -0.13 0.38", "O 138 (In2Zn, was In3Zn) 2.40 -0.78 -0.70", "In 2 (5 O, was 6 O) 2.47 0.02 0.09", "O 126 (In2Ga, was In3Ga) 2.61 -0.11 -0.42", "O 118 (In2Zn2) 2.63 0.03 -0.25", "O 78 (In2Ga, was In2GaZn) 2.71 -0.05 -0.05", "O 116 (In4, was In3) 2.78 -0.41 0.34", "In 27 (6 O) 2.78 0.09 0.01", "O 137 (InGa2Zn, was Ga2Zn) 2.87 0.46 0.56", "O 119 (In2Zn) 2.96 -0.49 0.14", "O 159 (In3) 3.08 -0.15 -0.08", "O 101 (In3Ga, was In3) 3.12 0.29 0.44", "O 142 (In3Ga) 3.16 0.23 -0.04", "O 149 (In3, was In3Ga) 3.32 -0.18 -0.17", "Ga 28 (4 O) 3.35 0.27 0.19", "In 16 (5 O) 3.73 -0.09 -0.07", "O 147 (In2GaZn) 3.86 0.40 -0.06", "Zn 45 (4 O) 3.89 -0.11 -0.45", "Zn 56 (4 O) 3.91 -0.33 -0.35", "O 98 (InGaZn2) 3.93 0.00 -0.13"]}, "initial-state_shifts_in_r²SCAN_of_the_cell's_90_O": {"mean_change_from_the_perfect_film_of_the_15_within_4_Å_eV": -0.11, "greatest_eV": {"here": 0.7, "at_the_same_sites_in_the_perfect_film": 0.59}, "number_over_+0.8_eV": {"here": 0, "at_the_same_sites_in_the_perfect_film": 0}}, "rough_addition_to_the_shifts_beside_the_defect_if_it_were_alone,_with_no_background_or_free_carriers,_as_a_point_charge_in_the_film's_calculated_static_permittivity_eV": -0.2, "mean_seconds_for_one_hole_on_16_vCPUs,_with_the_last_two_starting_from_r²SCAN's_orbitals": {"the start in PBEsol": 227, "r²SCAN": 361, "LAK": 440, "HSE06": 2376}, "run_times": ["r²SCAN ground state, with core levels and field gradients, in VASP, 2 runs (161 atoms): 564 to 808 s each on 16 vCPUs (AMD EPYC, Intel Xeon).", "single points with a core hole in r²SCAN, then LAK, then HSE06, in VASP, 3 runs (161 atoms): 3,332 to 3,518 s each on 16 vCPUs (AMD EPYC).", "LAK ground state, with core levels and field gradients, in VASP (161 atoms): 990 s on 16 vCPUs (AMD EPYC).", "HSE06 ground state, with core levels and field gradients, in VASP (161 atoms): 4,164 s on 16 vCPUs (AMD EPYC)."]}